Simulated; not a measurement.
{"formula": "CaVSi4O11", "space_group": "Pna2_1", "property": "refractive index and optical absorption", "method": {"name": "r²SCAN+U by independent particles, moved to HSE06's gap, without excitons, local fields, phonons or spin–orbit coupling", "program": "dft", "known_error": "We have no test on magnets, and in our tests on 54 other crystals with direct gaps over 1.2 eV, it missed the refractive index measured below the gap by 3% on average."}, "notes": ["In a magnet one shift for all transitions is crude, and those within an ion's own shell, which colour many such crystals, are missing.", "The onsets share the error of HSE06's gap. In our tests on seven magnetic oxides of Ti or V, HSE06's gap was 0.9 to 2.2 eV wider than the measured one.", "Coordinates of k are in the reciprocal axes of the conventional cell.", "The remaining notes are on the crystal's structure and ground state.", "r²SCAN+U can choose the wrong magnetic order, or give one to a crystal that really has none.", "A U can give moments to a compound with one d electron that really has none, as it does the metal SrVO₃, and VO₂, whose ions really pair."], "caution": "Some of these results are doubtful; see the notes after them.", "structure": {"cell": {"a": 9.527, "b": 12.162, "c": 8.983}, "sites": [["Ca", "4a", 0.2186, 0.0866, 0.0008], ["V", "4a", 0.0284, 0.0131, 0.302], ["Si", "4a", 0.0173, 0.7392, 0.6729], ["Si", "4a", 0.0247, 0.7417, 0.336], ["Si", "4a", 0.2322, 0.3366, 0.6748], ["Si", "4a", 0.2413, 0.3353, 0.3348], ["O", "4a", 0.041, 0.1381, 0.8423], ["O", "4a", 0.0583, 0.6924, 0.5049], ["O", "4a", 0.048, 0.1401, 0.1641], ["O", "4a", 0.0811, 0.3445, 0.7587], ["O", "4a", 0.093, 0.0492, 0.4567], ["O", "4a", 0.094, 0.3461, 0.2437], ["O", "4a", 0.1665, 0.736, 0.7597], ["O", "4a", 0.1757, 0.9499, 0.8307], ["O", "4a", 0.1783, 0.7392, 0.2581], ["O", "4a", 0.1876, 0.9527, 0.1805], ["O", "4a", 0.2025, 0.3019, 0.5042]], "relaxed_in": "r²SCAN+U (U = 1 eV on V)", "starting_structure": "a calculated one from the Materials Project"}, "values": {"refractive_index_at_long_wavelengths": 1.54, "electronic_permittivity": 2.36, "refractive_index_at_589_nm": 1.55, "refractive_index_at_589_nm_by_polarisation": {"along a": 1.53, "along b": 1.53, "along c": 1.58}, "birefringence_at_long_wavelengths": 0.046, "birefringence_at_589_nm": 0.05, "abbe_number": 61, "onset_of_direct_absorption_at_1_per_μm_eV": 6.78, "onset_above_band_gap_eV": 1.96, "onset_of_direct_absorption_at_10_per_μm_eV": 6.82, "direct_absorption_at_589_nm_per_μm": 0, "efficiency_of_an_ideal_solar_cell_0.5_μm_thick_by_direct_absorption_percent": 0.0}, "ground_state": {"method": "r²SCAN+U", "program": "dft", "energy_above_hull_meV_per_atom": 59, "magnetic_order": "antiferromagnetic", "kind_of_order_is_decided_in_this_method": false}, "notes_on_the_results": {"notes": ["Every transition is moved up by 1.69 eV, which makes the least direct gap 4.82 eV, as in HSE06. That is also its band gap, to within 0.02 eV.", "The transition across r²SCAN+U's least direct gap, at the zone-boundary point k = (0.5, 0, 0), is forbidden or nearly so: its Kane energy 2|p|²/m is under 0.01 eV. No transition at that point up to 3.0 eV higher has a mean Kane energy of 1 eV.", "Direct absorption that is under 1 per μm, but can still matter in a thick piece, begins at the least direct gap of 4.82 eV.", "Some polarisation reaches 1 per μm at 4.85 eV, but from 4.89 to 6.76 eV none does, and only at 6.81 eV do they all. By axis, it is first reached at 6.78 eV along a, 4.85 eV along b and 6.76 eV along c. In between, the strongest absorption falls back to 0.00 per μm, at 5.04 eV.", "Up to 12 eV, the mean ε₂, smoothed, has peaks of 0.87 at 7.0 eV, 1.3 at 8.3 eV, 2.3 at 9.0 eV and 1.8 at 11.1 eV.", "A weaker band lies below the main absorption, and the onset at 1 per μm may be either's.", "The remaining notes are on the crystal's structure and ground state.", "The magnetic order is undecided, since the lowest states are too close to rank with confidence.", "The gap depends on the order: in r²SCAN+U and on the same k-points, another state, with a net moment of 1.0 μB per formula unit, has a gap that is 0.07 eV narrower."]}, "run_times": {"this_property": ["HSE06 single point with band energies (68 atoms, 4 k-points, bands at 4 k-points, spin-polarised): 2.8 min on 32 vCPUs (AMD EPYC).", "r²SCAN+U single point with independent-particle optics, 2 runs (68 atoms, 36 k-points, spin-polarised): 8.3 min (1 k-point for the optics, 149 empty bands) and 1.8 h (255 empty bands) on 16 vCPUs (AMD EPYC).", "Together these used 33 vCPU-hours."]}}